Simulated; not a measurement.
{"formula": "NaCeP4O12", "space_group": "P2_1/c", "property": "effective masses", "method": {"name": "r²SCAN+U without spin–orbit coupling or phonons, as the bare bands' conductivity masses, averaged over each edge's carriers at 300 K", "program": "The DFT code and BoltzTraP2 26.3.1"}, "notes": ["A carrier's mass is the harmonic mean over directions.", "The distance to the next band is the least at one k-point, among the states within 0.1 eV of the edge.", "A density-of-states mass is that of one band with both spins which would hold as many carriers.", "The moments are held in their order, which a real crystal may have lost at 300 K. Another order, even of nearly the same energy, can halve or double a heavy mass.", "Values are capped at 50 mₑ. A heavier mass is only rough, and the interpolation's noise can make it far too light.", "These masses can depend strongly on the U, and with the same U two codes differed by a quarter in one of our tests. Real carriers in such a crystal may hop as small polarons, which are left out.", "Coordinates of k are in the reciprocal axes of the conventional cell.", "The remaining notes are on the crystal's structure and ground state.", "In our tests on UO₂, CeO₂ and CeF₃, the gap in r²SCAN+U was about 1 to 3 eV too narrow (against the measured gaps in Chen and Kaltsoyannis, J. Phys. Chem. C 126, 11426, 2022; Lukens et al., Chemical Science, 2023; and Itoh et al., Journal of Luminescence, 2009).", "r²SCAN+U can choose the wrong magnetic order, or give one to a crystal that really has none."], "caution": "Some of these results are doubtful; see the notes after them.", "structure": {"cell": {"a": 7.246, "b": 13.168, "c": 12.318, "beta": 125.43}, "sites": [["Na", "4e", 0.0626, 0.2213, 0.0651], ["Ce", "4e", 0.4599, 0.2165, 0.9753], ["P", "4e", 0.0048, 0.5996, 0.2581], ["P", "4e", 0.1203, 0.6148, 0.7354], ["P", "4e", 0.3369, 0.6277, 0.1941], ["P", "4e", 0.422, 0.089, 0.6958], ["O", "4e", 0.0771, 0.5142, 0.7883], ["O", "4e", 0.083, 0.1452, 0.898], ["O", "4e", 0.0949, 0.6226, 0.1697], ["O", "4e", 0.1871, 0.6061, 0.4041], ["O", "4e", 0.1995, 0.1645, 0.2919], ["O", "4e", 0.2156, 0.6895, 0.8458], ["O", "4e", 0.3079, 0.5798, 0.7136], ["O", "4e", 0.3153, 0.7103, 0.1045], ["O", "4e", 0.3381, 0.161, 0.583], ["O", "4e", 0.3453, 0.5224, 0.1321], ["O", "4e", 0.3531, 0.1077, 0.7871], ["O", "4e", 0.4794, 0.132, 0.1607]], "relaxed_in": "r²SCAN+U (U = 1 eV on Ce)", "starting_structure": "a calculated one from the Materials Project"}, "values": {"electron_mass_mₑ": "over 50", "electron_masses_by_direction_mₑ": {"at 16° from the normal to the bc plane": "over 50", "at 16° from c": "over 50", "along b": "over 50"}, "electron_density_of_states_mass_mₑ": 33, "effective_density_of_conduction_states_at_300_K_per_cm3": 4.7e+21, "conduction_bottom_at": "zone-boundary point k = (0.5, 0, 0)", "distance_to_the_next_conduction_band_of_its_spin_eV": 0.0, "distance_to_the_conduction_bottom_of_the_other_spin_eV": 0.88, "hole_mass_mₑ": "over 50", "hole_masses_by_direction_mₑ": {"at 22° from the normal to the bc plane": "over 50", "at 3° from [10−1]": "over 50", "along b": "over 50"}, "hole_density_of_states_mass_mₑ": 22, "effective_density_of_valence_states_at_300_K_per_cm3": 2.5e+21, "valence_top_at": "Γ", "distance_to_the_next_valence_band_of_its_spin_eV": 0.0, "distance_to_the_valence_top_of_the_other_spin_eV": 2.97}, "ground_state": {"method": "r²SCAN+U", "program": "dft", "energy_above_hull_meV_per_atom": 0, "magnetic_order": "ferromagnetic", "kind_of_order_is_decided_in_this_method": false}, "notes_on_the_results": {"notes": ["Electrons, whose edge lies at the zone-boundary point k = (0.5, 0, 0): 620 mₑ at 16° from the normal to the bc plane, 840 at 16° from c and 3200 along b, with a harmonic mean of 960. Their density-of-states mass, that of one band with both spins which would hold as many carriers as all their valleys do, is 32.7 mₑ. Two bands of one spin meet at the edge, to within 5 meV. The other spin's edge lies about 0.88 eV higher.", "The valence band comes within 0.02 eV of its top at the zone-boundary point k = (0.5, 0, 0) too.", "Holes, whose edge lies at Γ: 230 mₑ at 22° from the normal to the bc plane, 1100 at 3° from [10−1] and 1500 along b, with a harmonic mean of 500. Their band comes within 0.02 eV of that edge at the zone-boundary point k = (0.5, 0, 0), where the gap counts as direct. Their density-of-states mass, that of one band with both spins which would hold as many carriers as all their valleys do, is 21.8 mₑ. Two bands of one spin meet at the edge, to within 5 meV. The other spin's edge lies about 2.97 eV lower.", "The gap of these bands, 2.02 eV, is well under HSE06's, 4.80, so their edges may be other states than the real ones, or have other shapes.", "The conduction band may be cerium's 4f, which r²SCAN misplaces.", "The interpolation failed our checks on a uniform k-mesh of 60 points, so these masses are from one of 144, with any finer points near the band edges.", "A check of the slopes at some points suggests that the interpolation makes the electrons about 9% too heavy.", "The remaining notes are on the crystal's structure and ground state.", "The magnetic order is undecided, since the lowest states are too close to rank with confidence."], "on_the_method": {"known_error": "We have no test on magnets or on bands as narrow as its electrons' and holes', whose masses depend strongly on the functional and the U, and whose real carriers often hop as small polarons."}}, "run_times": {"this_property": ["r²SCAN+U single point with band energies, 9 runs (72 atoms, 40 k-points, spin-polarised): from 6.2 min (bands at 1 k-point) to 23 min (bands at 320 k-points) on 16 vCPUs (AMD EPYC), summing to 2.1 h.", "BoltzTraP2, band interpolation and Boltzmann transport, 2 runs (72 atoms, 16 bands): 3 s (22 irreducible k-points) and 4 s (52 irreducible k-points) on 4 vCPUs (AMD EPYC).", "Together these used 33 vCPU-hours."]}}